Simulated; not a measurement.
{"formula": "La2HgO4", "space_group": "C2/m", "property": "spin–orbit splittings at the band edges", "method": {"name": "r²SCAN with spin–orbit coupling", "program": "dft", "known_error": "In our tests on 11 semiconductors with no atom heavier than tellurium, r²SCAN's split-off energies were typically 5% under the measured ones (in Carrier and Wei, arXiv:cond-mat/0403409), while its gaps are usually too narrow, and its spin splittings have had only one test against measurement (Sakano et al., arXiv:1205.3005)."}, "notes": ["The bands, and so the gap, were made self-consistent with spin–orbit coupling, with no atom moved.", "The crystal has an inversion, which with time reversal keeps every level twofold, so no band's spins are split.", "Coordinates of k are in the reciprocal axes of the conventional cell.", "The remaining notes are on the crystal's structure and ground state.", "The gap in r²SCAN is typically 20 to 30% too narrow, by our tests."], "values": {"r²SCAN_gap_without_the_coupling_eV": 2.81, "r²SCAN_gap_with_the_coupling_eV": 2.81, "valence_top_at": "zone-boundary point k = (0.5, 0.5, −0.5)", "conduction_bottom_at": "Γ", "valence_spin_splitting_meV": 0, "valence_spin_splitting_coefficient_α_eV_Å": 0, "conduction_spin_splitting_meV": 0, "conduction_spin_splitting_coefficient_α_eV_Å": 0}, "structure": {"cell": {"a": 14.101, "b": 3.917, "c": 10.386, "beta": 120.31}, "sites": [["La", "4i", 0.1196, 0, 0.4563], ["La", "4i", 0.3401, 0, 0.2017], ["Hg", "4i", 0.3839, 0, 0.8378], ["O", "4i", 0.081, 0, 0.6547], ["O", "4i", 0.2738, 0, 0.3915], ["O", "4i", 0.297, 0, 0.9395], ["O", "4i", 0.463, 0, 0.7256]], "relaxed_in": "r²SCAN", "starting_structure": "a calculated one from the Materials Project"}, "ground_state": {"method": "r²SCAN", "program": "dft", "energy_above_hull_meV_per_atom": 0, "magnetic_order": "none"}, "notes_on_the_results": {"notes": ["Without the coupling, neither edge is a threefold level that lies clear of the other bands, so no split-off energy is given."]}, "run_times": {"this_property": ["r²SCAN+SOC single point with band energies (14 atoms, 48 k-points, with a search for the band edges over many further k-points): 19 s on 16 vCPUs (AMD EPYC)."]}}